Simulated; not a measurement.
{"formula": "Zr5Si3", "space_group": "P6_3/mcm", "property": "core-level binding energy in X-ray photoemission", "of": {"line": "Zr 3d5/2"}, "method": {"name": "HSE06 without the valence electrons' spin–orbit coupling, with a core electron lifted to the Fermi level on one atom in a supercell of 64 atoms, and the valence electrons relaxed (ΔSCF)", "program": "dft", "known_error": "In our tests without moments, this calculation in HSE06 put 15 measured lines of elements past Ti too low by 0.4 to 2.8 eV, so only differences between one element's crystals should be set against measurements."}, "notes": ["The sites of Zr are numbered as the structure lists them, and a value without a site is the mean over its atoms.", "The energies are the calculation's own, with no measured line to set their scale. In the supercell, the DFT code's search for a lower state of the electrons was off. Satellites, vibrations and surfaces are left out."], "values": {"binding_energy_from_the_fermi_level_eV": 177.88, "binding_energy_from_the_fermi_level_by_site_eV": {"Zr1": 177.34, "Zr2": 178.25}, "counted_from": "the Fermi level"}, "structure": {"cell": {"a": 7.998, "c": 5.572}, "sites": [["Zr", "4d", "1/3", "2/3", 0], ["Zr", "6g", 0.2544, 0, 0.25], ["Si", "6g", 0.6114, 0, 0.25]], "relaxed_in": "r²SCAN", "starting_structure": "a measured one from the Crystallography Open Database"}, "ground_state": {"method": "r²SCAN", "program": "dft", "energy_above_hull_meV_per_atom": 22, "magnetic_order": "none"}, "notes_on_the_results": {"notes": ["The same calculation in plain r²SCAN gives a mean of 179.20 eV. Part of that difference is the core's own, and alike in all of the element's crystals."]}, "run_times": {"this_property": ["HSE06 single point (16 atoms, 96 k-points): 4.2 min on 16 vCPUs (AMD EPYC).", "HSE06 ΔSCF core-level binding energy from a ground state and a spin-polarised core-hole run, 2 runs (64 atoms, 24 k-points): 46 to 98 min each on 32 vCPUs (AMD EPYC).", "r²SCAN single point (16 atoms, 96 k-points): 21 s on 4 vCPUs (AMD EPYC).", "r²SCAN ΔSCF core-level binding energy from a ground state and a spin-polarised core-hole run, 2 runs (64 atoms, 24 k-points): 4.1 to 5.4 min each on 16 vCPUs (AMD EPYC).", "Together these used 80 vCPU-hours."]}}